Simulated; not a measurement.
{"formula": "FeAl0.733Si0.267", "space_group": "P4/mmm", "property": "random alloy", "of": {"alloy": "FeAl1-xSix", "x": 0.267}, "method": {"name": "r²SCAN on a special quasirandom cell of 60 atoms, at 0 K and without the entropy of mixing", "program": "The DFT code, and icet 4.0 for the arrangement", "known_error": "We have no test on such alloys, and in our tests on eight alloys of two metals, the mixing energy missed the measured or fitted one by 17 meV per atom on average, and by 48 in Cu–Au."}, "notes": ["The cell's spins were started in the antiferromagnetic order that was found for FeAl. No other start was tried, so a lower state may exist, and a real alloy's spins may be disordered. The mixing energy is taken from each end member's own lowest state, which for FeSi has no moments.", "In our tests on metals, r²SCAN made strong magnets' moments 14% too large on average, and gave moments to many that have no magnetic order, which can also shift a mixing energy.", "The distances are means over each shared site's 14 nearest atoms.", "Our list of phases has no other structure of this formula, so none was compared.", "r²SCAN puts the magnetic metals Cr, Fe and Co too low in energy beside many of their compounds, so one that has been made can seem unstable, most of all where that element is among its competing phases. In our tests, the formation energies of CoSb, Co₂P, Zr₂Co, HfCo₂, FeGe, FeSi and Cr₃Si lay about 0.1 to 0.2 eV per atom above measured ones, but those of Pt's alloys with Cr or Fe (CrPt₃, FePt, FePt₃ and Fe₃Pt) lay about as far below."], "values": {"mixing_energy_meV_per_atom": 1.9, "interaction_parameter_eV_per_shared_site": 0.019, "formation_energy_eV_per_atom": -0.215, "net_spin_moment_μB_per_atom": 0.0, "mean_sizes_of_spin_moments_in_atomic_spheres_μB": {"Fe": 1.35}, "density_g_per_cm3": 5.97, "volume_Å3_per_atom": 11.56, "volume_above_vegards_law_percent": -3.2, "mean_nearest_neighbour_distances_Å": {"Fe–Al": 2.49, "Fe–Si": 2.41, "Al–Al": 2.84, "Al–Si": 2.84, "Si–Si": 2.99}}, "structure": {"cell": {"a": 2.884, "c": 2.78}, "sites": [["Fe", "1a", 0, 0, 0], [{"Al": 0.733, "Si": 0.267}, "1d", 0.5, 0.5, 0.5]], "relaxed_in": "r²SCAN", "starting_structure": "one between the relaxed FeAl and FeSi, both begun in the structure of FeAl, which is a measured one from the Crystallography Open Database"}, "ground_state": {"method": "r²SCAN", "program": "dft", "energy_above_hull_meV_per_atom": 47}, "notes_on_the_results": {"notes": ["Among measured and predicted phases the hull is of Fe3Al4 (C2/m), Fe6AlSi5 (Immm) and Fe2Al (P-3m1), and lies 45 meV per atom below the end members in this structure, from which the mixing energy is taken.", "The mixing energy takes the end members on the cell's own k-points, and would be 2.0 meV per atom with them on their usual meshes. In our tests on small cells of metals, the k-points left errors of up to 4 meV per atom in the mixing energy.", "The structure is the supercell's average, in FeAl's symmetry, and the atoms lie up to 0.23 Å from its sites. A learned potential took the relaxation's first steps, and DFT finished it.", "The formation energy is relative to ferromagnetic bcc Fe, diamond Si and fcc Al."]}, "run_times": {"this_property": ["r²SCAN single point, 43 runs: from 2 s (2 atoms, 3,456 k-points, light settings) to 17 s (16 atoms, 288 k-points, spin-polarised, light settings) on 4 vCPUs, summing to 5.8 min.", "r²SCAN single point, 3 runs: from 14 s (4 atoms, 2,250 k-points) to 10 min (60 atoms, 150 k-points, spin-polarised) on 16 vCPUs (AMD EPYC), summing to 11 min.", "r²SCAN relaxation, 9 runs: from 6 s (2 atoms, 4,000 k-points, spin-polarised, 5 steps) to 14 s (4 atoms, 4,056 k-points, spin-polarised, 7 steps) on 4 vCPUs, summing to 90 s.", "r²SCAN relaxation, 7 runs: from 5 s (4 atoms, 784 k-points, spin-polarised, 10 steps) to 4.8 min (60 atoms, 60 k-points, spin-polarised, 3 steps) on 16 vCPUs (AMD EPYC), summing to 5.5 min.", "r²SCAN single point, 7 runs (2 atoms, spin-polarised): from 1 s (500 k-points) to 7 s (3,456 k-points, light settings) on 4 vCPUs, summing to 21 s.", "r²SCAN relaxation (2 atoms, 3,456 k-points, spin-polarised, 5 steps): 18 s on 4 vCPUs (Intel Xeon 6975P-C).", "r²SCAN single point with band energies, 5 runs: from 6 s (2 atoms, 1,960 k-points, bands at 14 k-points) to 11 s (2 atoms, 1,960 k-points, bands at 2,655 k-points) on 4 vCPUs (AMD EPYC), summing to 43 s.", "The learned potential PET-OMat, first guess at the structure, which DFT may not use (4 atoms): 10 s on 4 vCPUs (AMD EPYC).", "The learned potential PET-OMat, relaxations of the shaken end members, with the choice of their supercell (60 atoms): 20 s on 4 vCPUs (AMD EPYC).", "icet and the learned potential PET-OMat, search for a special quasirandom structure, and its relaxation to start DFT from (60 atoms): 31 s on 4 vCPUs (AMD EPYC).", "r²SCAN relaxation, unconverged, 2 runs (60 atoms, 60 k-points, spin-polarised, 6 steps): 12 to 20 min each on 16 vCPUs (AMD EPYC).", "Together these used 13 vCPU-hours.", "Its runs, timed or not, include those on its pure end members."]}}